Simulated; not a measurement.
{"formula": "GeSiON2", "space_group": "P2_1", "property": "phonon spectrum", "method": {"name": "harmonic phonons by finite displacements in r²SCAN", "program": "The DFT code for the forces and phonopy 4.13 for the dynamical matrices, with our own scripts for the force constants, their interpolation and the sums", "known_error": "In our tests of r²SCAN on insulators without moments, the highest optical frequency at Γ, without any longitudinal shift, was typically 1.3% from the measured one (91 crystals) and the entropy at 298 K 1.2% (62), with nine in ten within about 6 and 4%, but one soft polar mode was 30% too low. Those tests had phonopy's usual interpolation, and not this one, which hasn't been tested against measurement. It's least sure for the softest sound waves, which it can make too stiff or too soft, and so for the displacements, above all in layers, chains or molecules."}, "notes": ["The force constants are from frozen waves at 12 distinct wavevectors, on a superlattice that is at least 10 Å across.", "The LO–TO splitting is from Born charges and ε∞ found by perturbation theory with r²SCAN.", "The optical frequencies at Γ are without the shift of the longitudinal modes.", "The sums over the modes are given whether or not the crystal survives to each temperature, and leave out anharmonicity and thermal expansion.", "An instability between the calculated wavevectors could be missed, as could a weak one to a uniform strain.", "The Debye temperature is that of a Debye spectrum with the same mean frequency, and can lie far from the usual one, which rests on the sound waves.", "Wavevectors q are in the reciprocal axes of the conventional cell.", "The remaining notes are on the crystal's structure and ground state.", "The gap in r²SCAN is typically 20 to 30% too narrow, by our tests."], "values": {"has_imaginary_modes": false, "highest_frequency_cm-1": 1119, "optical_frequencies_at_gamma_cm-1": [165, 192, 200, 226, 278, 287, 315, 337, 345, 350, 418, 433, 493, 530, 580, 591, 627, 816, 822, 827, 871, 929, 936, 936, 954, 1002, 1012], "highest_longitudinal_frequency_at_gamma_cm-1": 1119, "frequencies_at_zone_boundary_cm-1": {"q = (1/2, 0, 1/2)": [64, 85, 188, 200, 218, 219, 255, 264, 301, 302, 318, 350, 352, 396, 427, 500, 530, 569, 602, 627, 816, 832, 843, 881, 932, 936, 973, 973, 1006, 1105], "q = (0, 0, 1/2)": [87, 136, 168, 169, 206, 242, 270, 271, 285, 305, 339, 340, 372, 383, 433, 463, 535, 593, 596, 614, 811, 829, 854, 894, 940, 942, 947, 983, 1024, 1081], "q = (1/2, 0, 0)": [91, 146, 164, 200, 204, 224, 233, 242, 292, 308, 340, 365, 380, 385, 440, 448, 553, 574, 597, 615, 814, 829, 852, 918, 929, 942, 956, 962, 1054, 1055], "q = (0, 1/2, 1/2)": [116, 116, 190, 190, 231, 231, 260, 260, 297, 297, 332, 332, 362, 362, 473, 473, 541, 541, 621, 621, 820, 820, 877, 877, 940, 940, 989, 989, 1029, 1029], "q = (1/2, 1/2, 0)": [120, 120, 191, 191, 222, 222, 241, 241, 307, 307, 342, 342, 380, 380, 436, 436, 571, 571, 607, 607, 819, 819, 889, 889, 931, 931, 989, 989, 1026, 1026], "q = (0, 1/2, 0)": [121, 121, 142, 142, 183, 183, 222, 222, 291, 291, 358, 358, 390, 390, 453, 453, 572, 572, 606, 606, 821, 821, 881, 881, 931, 931, 982, 982, 1023, 1023], "q = (1/2, 1/2, 1/2)": [160, 160, 177, 177, 221, 221, 246, 246, 298, 298, 322, 322, 390, 390, 435, 435, 574, 574, 618, 618, 821, 821, 876, 876, 927, 927, 981, 981, 1044, 1044]}, "dispersion_cm-1": {"(ζ, 0, 0)": {"ζ = 0": [0, 0, 0, 165, 192, 201, 226, 279, 287, 315, 337, 345, 361, 433, 449, 493, 530, 583, 591, 627, 816, 822, 827, 929, 932, 936, 945, 992, 1012, 1071], "ζ = 1/4*": [68, 91, 121, 173, 190, 229, 239, 265, 280, 300, 333, 362, 371, 419, 436, 475, 543, 576, 596, 620, 815, 826, 839, 924, 928, 939, 950, 976, 1033, 1067], "ζ = 1/2": [91, 146, 164, 200, 204, 224, 233, 242, 292, 308, 340, 365, 380, 385, 440, 448, 553, 574, 597, 615, 814, 829, 852, 918, 929, 942, 956, 962, 1054, 1055]}, "(0, ζ, 0)": {"ζ = 0": [0, 0, 0, 166, 195, 200, 226, 278, 304, 315, 343, 345, 350, 418, 445, 493, 532, 580, 591, 627, 822, 824, 871, 896, 929, 936, 954, 987, 1002, 1069], "ζ = 1/4": [61, 89, 126, 164, 180, 195, 223, 252, 296, 300, 328, 361, 364, 411, 444, 492, 553, 570, 595, 619, 820, 823, 876, 890, 929, 935, 968, 985, 1001, 1057], "ζ = 1/2": [121, 121, 142, 142, 183, 183, 222, 222, 291, 291, 358, 358, 390, 390, 453, 453, 572, 572, 606, 606, 821, 821, 881, 881, 931, 931, 982, 982, 1023, 1023]}, "(0, 0, ζ)": {"ζ = 0": [0, 0, 0, 165, 192, 201, 226, 284, 287, 318, 337, 345, 376, 420, 433, 493, 530, 586, 591, 628, 816, 827, 837, 901, 929, 936, 951, 984, 1012, 1088], "ζ = 1/4*": [65, 90, 118, 169, 190, 224, 249, 273, 295, 309, 330, 360, 364, 405, 433, 477, 535, 590, 593, 621, 814, 827, 846, 897, 934, 938, 949, 984, 1019, 1084], "ζ = 1/2": [87, 136, 168, 169, 206, 242, 270, 271, 285, 305, 339, 340, 372, 383, 433, 463, 535, 593, 596, 614, 811, 829, 854, 894, 940, 942, 947, 983, 1024, 1081]}}, "density_of_states": {"bin_width_cm-1": 100, "percent_of_modes": [2, 13, 16, 15, 8, 8, 5, 0, 12, 14, 7, 0]}, "mean_frequency_cm-1": 536, "mean_frequency_by_element_cm-1": {"Ge": 298, "Si": 557, "O": 493, "N": 666}, "debye_temperature_of_the_mean_frequency_K": 1028, "widest_gap_cm-1": 174, "branch_groups": [{"branches": 16, "range_cm-1": [0, 501], "kinetic_energy_percent": {"Ge": 32, "N": 29, "O": 23, "Si": 16}}, {"branches": 4, "range_cm-1": [530, 637], "kinetic_energy_percent": {"Si": 53, "N": 17, "O": 16, "Ge": 14}}, {"branches": 10, "range_cm-1": [811, 1119], "kinetic_energy_percent": {"N": 67, "O": 16, "Si": 14}}], "zero_point_energy_meV_per_atom": 99.7, "vibrational_free_energy_meV_per_atom": {"50 K": 100, "100 K": 99, "200 K": 94, "298 K": 83, "600 K": 21, "1000 K": -112}, "vibrational_entropy_J_per_K_mol_atoms": {"50 K": 0.5, "100 K": 2.4, "200 K": 7.8, "298 K": 13.0, "600 K": 25.9, "1000 K": 37.3}, "isochoric_heat_capacity_J_per_K_mol_atoms": {"50 K": 1.3, "100 K": 4.9, "200 K": 10.9, "298 K": 15.1, "600 K": 21.2, "1000 K": 23.4}, "isochoric_specific_heat_at_298_K_J_per_g_K": 0.52, "mean_on_site_force_constant_N_per_m": {"Ge": 533, "Si": 625, "O": 334, "N": 437}, "rms_displacement_along_one_axis_at_298_K_Å": {"Ge": 0.057, "Si": 0.057, "O": 0.087, "N": 0.07}, "rms_displacement_along_one_axis_at_0_K_Å": {"Ge": 0.033, "Si": 0.039, "O": 0.058, "N": 0.051}, "rms_displacement_by_axis_at_298_K_Å": {"Ge": {"a": 0.061, "b": 0.054, "c": 0.059}, "Si": {"a": 0.058, "b": 0.054, "c": 0.061}, "O": {"a": 0.074, "b": 0.099, "c": 0.071}, "N": {"a": 0.079, "b": 0.06, "c": 0.079}}}, "structure": {"cell": {"a": 5.355, "b": 4.981, "c": 5.374, "beta": 116.65}, "sites": [["Ge", "2a", 0.0245, 0, 0.177], ["Si", "2a", 0.3326, 0.4985, 0.4774], ["O", "2a", 0.2353, 0.4326, 0.7171], ["N", "2a", 0.0929, 0.3566, 0.1696], ["N", "2a", 0.3498, 0.8371, 0.4203]], "relaxed_in": "r²SCAN", "starting_structure": "a calculated one from the Materials Project"}, "ground_state": {"method": "r²SCAN", "program": "dft", "energy_above_hull_meV_per_atom": 50, "magnetic_order": "none"}, "notes_on_the_results": {"notes": ["For the interpolation, each force constant, apart from the dipoles' part, which is summed by Ewald's method, is shared among its pair's periodic images, with weights that fall as the seventh power of their distance, and the shares are then adjusted to meet Born and Huang's conditions of rotational invariance and zero stress. That leaves the modes at the superlattice's own wavevectors as they were calculated.", "The zone's boundary is listed only where a wave doubles the cell. The softest mode there has 49% of its kinetic energy on Ge, 30% on N and 19% on Si. N moves furthest.", "The dispersion's lines are in the reciprocal axes of the conventional cell, and run from Γ up to the wave that doubles the primitive cell. A point with * is interpolated, which is least sure for the lowest branches, and can make a real mode imaginary, or an imaginary one real. At ζ = 0 the longitudinal modes have their shift for that direction."]}, "run_times": {"this_property": ["r²SCAN single point, 136 runs: from 11 s (10 atoms, 96 k-points) to 25 s (20 atoms, 48 k-points) on 4 vCPUs (AMD EPYC), summing to 43 min.", "r²SCAN single point, 60 runs (40 atoms, 24 k-points): 11 to 24 s each on 16 vCPUs (AMD EPYC), summing to 15 min.", "r²SCAN DFPT permittivity and Born charges with their ground state (10 atoms, 72 k-points, further k-points of its own for the field's response): 25 s on 16 vCPUs (AMD EPYC).", "phonopy, phonon spectrum and thermal properties from given force constants (10 atoms): 3 s on 4 vCPUs (Intel Xeon).", "phonopy, phonon spectrum and thermal properties from given force constants (10 atoms): 16 s on 1 vCPU (Intel Xeon).", "phonopy, phonon density of states from given force constants (10 atoms): 6 s on 1 vCPU (Intel Xeon).", "phonopy, phonon dispersion from given force constants (10 atoms): 1 s on 1 vCPU (Intel Xeon).", "Together these used 6.9 vCPU-hours."]}}